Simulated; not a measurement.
{"material": "amorphous SiO₂/largely crystalline HfO₂ with an oxide layer of 50% Mo and 50% Tm", "family": "dipole layers between amorphous silica and largely crystalline hafnia", "design": {"dopant": "Mo", "codopant": "Tm", "share": 50}, "added_cations_1e14_per_cm2": {"Mo": 3.63, "Tm": 3.63}, "method": "Learned potentials made this structure. NEP89 quenched the two films, and PET-MAD relaxed them, and then, with every mass set to 25 u, melted the middle of the stack at 5000 K, held it at 3200 K for 4.5 ps, cooled it to 1400 K in 9 ps and then to 100 K, and relaxed it. r²SCAN in our DFT code at 500 eV (PAW, Γ point, dipole correction) then relaxed it for up to 12 steps, towards 0.12 eV/Å. Atoms tagged 0 stayed where the potentials put them, and those tagged 2 moved as one body. The undoped stacks' and crystalline oxides' values were calculated beforehand in our DFT code, with the same PAW files. A threshold shift is the vacuum step of a blank, which is the same stack with a layer of HfO₂, less this stack's. The learned potential is poor for open 4f shells, so it melted Lu in place of Tm, and only the DFT relaxation tells the two apart. There Tm is trivalent, with its 4f electrons held in the core, so their levels are left out of the gap.", "check_against_measurements": "This method missed its check: for six elements, differences between mean shifts were 0.32 V off, where 0.25 was allowed and predicting no change gives 0.44. That supports a large change's direction, and not its size. The other quantities are unchecked. No measured shift was compared for Mo. No measured shift was compared for Tm.", "limits": "There is no silicon channel, gate metal or fixed charge, and the layer was put at the interface by hand. The potentials have no explicit long-range electrostatics. PET-MAD's energies favour large dipoles more than r²SCAN's do, so it probably exaggerates differences between layers. The slab's free faces can set its gap. The melt's height is fixed by an assumed volume for each oxide, which the added thickness mostly repeats.", "note": "This is one small glass. Its step scatters from glass to glass by 0.6 to 1.2 V, depending on the layer, so only the mean of many is a prediction. A state's shares are as our DFT code divides it among the atoms, and another division would give other shares.", "caution": "Some of these results are doubtful; see the notes after them.", "zero_of_the_shifts": "The blank only adds HfO₂ to HfO₂, which should shift nothing, yet its vacuum step lies 0.26 ± 0.05 V from that of the stack with no layer, for an unknown cause. So the zero of these shifts is unsure by about that much, and those from the blank were mostly more negative than the measured ones. This layer's mean shift is negative from the blank and positive from the stack with no layer, so the calculation doesn't show which way it moves a threshold.", "threshold_shift_of_all_cells_V": {"mean": -0.023, "standard_error": 0.073, "cells": 126, "mean_from_the_stack_with_no_layer": 0.239}, "r2SCAN": {"vacuum_step_hafnia_less_silica_eV": -0.424, "slab_gap_eV": 2.364, "highest_filled_state_shares": {"Si": 0.0, "O": 0.95, "Hf": 0.05, "Tm": 0.0, "Mo": 0.0}, "lowest_empty_state_shares": {"Si": 0.01, "O": 0.39, "Hf": 0.03, "Tm": 0.02, "Mo": 0.56}, "threshold_shift_V": -1.659, "largest_force_left_eV_per_angstrom": 0.114, "dopants": {"Mo": {"effective_coordination_number": 4.22, "oxygen_bond_angstrom": 1.801, "share_of_its_oxygens_on_Si": 0.17, "share_of_its_oxygens_on_Hf": 0.39}, "Tm": {"effective_coordination_number": 5.43, "oxygen_bond_angstrom": 2.236, "share_of_its_oxygens_on_Si": 0.29, "share_of_its_oxygens_on_Hf": 0.43}}, "Si_O_Si_bridges": 44, "oxygens_on_one_Si": 8, "O_O_bonds": 0}, "structure_from_the_learned_potentials": {"cell_angstrom": [10.5, 10.5, 30.0], "elements": "Si Si Si O O Si O Si O O O O O Si O Si O Si O O O Si O O Si O O O O O Si Si Si O Si Si O Si O O O O Si O Si O O O O O Si Si O O O Si Si O O O Si O O Si O O O O O O O O Hf O O O Hf O O O O O O O O O O O Hf Hf O O O O Hf O Hf Hf Hf Hf Hf O O O O Hf O Hf O Hf Hf O O O O Hf O O Hf O Hf Hf Hf O O Hf Hf O Hf Hf O O O O Hf O O O O O O O O O Tm O O O O O Mo O O O Mo O O O O Tm O Mo O O Tm O Mo Tm O O", "tags": "10000010011110101010001000001111110011000001101000111111111011110110100012221221221222211111122111212121121212221121112221122111221221211122122111111111111111111111111111", "positions_angstrom": [[5.56, 6.051, 13.408], [4.351, 6.326, 8.886], [2.448, 8.462, 8.038], [2.838, 4.144, 6.198], [7.627, 9.33, 5.34], [5.653, 1.527, 7.787], [5.233, 0.646, 9.076], [7.677, 0.293, 6.034], [6.146, 0.677, 6.468], [7.678, 0.797, 14.767], [6.347, 6.602, 14.722], [3.965, 6.483, 10.449], [5.062, 7.424, 12.678], [7.079, 5.138, 6.14], [8.639, 8.233, 12.902], [1.261, 4.443, 6.447], [2.365, 3.444, 10.328], [0.442, 7.311, 6.388], [4.369, 9.127, 10.743], [1.574, 8.473, 6.654], [0.241, 3.421, 5.646], [9.214, 2.897, 5.963], [6.472, 5.33, 12.269], [8.537, 1.519, 5.304], [8.112, 7.9, 5.97], [5.745, 7.101, 8.728], [7.882, 7.853, 7.591], [10.353, 6.924, 7.839], [10.339, 3.558, 10.316], [0.404, 6.775, 13.163], [0.394, 7.149, 9.423], [9.611, 7.22, 12.178], [7.726, 5.194, 11.301], [1.1, 5.833, 10.066], [7.291, 6.694, 8.58], [4.309, 4.074, 6.876], [4.395, 4.964, 13.703], [4.195, 3.346, 13.893], [3.362, 9.729, 8.386], [4.557, 2.524, 7.188], [8.149, 4.062, 5.578], [8.451, 0.153, 7.452], [8.473, 1.536, 8.32], [9.932, 7.639, 10.646], [4.003, 10.355, 9.74], [7.405, 5.312, 7.732], [1.446, 8.364, 9.304], [3.285, 7.091, 7.952], [7.002, 2.208, 8.39], [9.685, 7.836, 5.536], [4.005, 7.735, 11.497], [9.14, 2.649, 10.87], [7.771, 6.264, 10.067], [0.375, 3.052, 14.397], [7.858, 3.656, 10.862], [1.805, 7.568, 13.613], [2.681, 2.233, 11.4], [8.962, 1.391, 9.859], [2.571, 7.806, 12.222], [4.376, 4.826, 8.31], [0.179, 1.812, 13.337], [8.717, 6.533, 15.31], [1.412, 1.785, 12.285], [1.119, 4.262, 9.669], [0.984, 4.418, 8.067], [3.124, 0.935, 10.546], [3.825, 2.713, 12.449], [9.368, 2.627, 7.56], [9.303, 9.404, 16.043], [7.318, 6.586, 5.405], [1.026, 5.926, 5.81], [5.529, 4.662, 5.95], [1.298, 9.92, 20.529], [3.78, 6.411, 22.874], [6.267, 1.165, 24.633], [3.78, 9.911, 22.876], [4.674, 3.1, 16.607], [6.31, 6.412, 22.676], [1.062, 6.407, 22.697], [0.644, 5.075, 16.173], [6.266, 4.662, 24.631], [3.468, 1.157, 24.694], [6.573, 2.231, 17.001], [8.707, 8.159, 24.696], [1.022, 4.658, 24.653], [6.267, 8.168, 24.626], [9.037, 2.904, 22.882], [5.233, 0.945, 20.939], [6.494, 9.83, 20.541], [3.828, 8.211, 19.291], [5.08, 6.534, 19.003], [5.029, 4.858, 20.976], [1.088, 8.254, 16.584], [6.309, 9.918, 22.672], [2.319, 6.408, 24.277], [0.054, 9.9, 18.972], [1.158, 6.465, 20.505], [9.265, 4.497, 19.237], [10.154, 1.156, 23.177], [9.426, 1.209, 18.962], [7.56, 9.909, 24.261], [2.354, 4.628, 20.467], [1.064, 9.909, 22.696], [7.34, 7.209, 17.475], [10.389, 4.612, 21.001], [2.319, 2.907, 24.276], [10.342, 6.393, 18.979], [10.152, 4.656, 23.179], [3.778, 8.262, 17.103], [7.56, 6.409, 24.264], [2.319, 9.908, 24.277], [9.036, 9.907, 22.88], [10.404, 8.177, 21.0], [3.108, 4.542, 17.213], [6.312, 2.907, 22.674], [1.244, 2.91, 20.627], [2.516, 1.391, 20.557], [7.823, 5.519, 19.909], [7.56, 2.905, 24.263], [3.467, 8.158, 24.693], [4.898, 4.661, 23.157], [3.917, 4.878, 19.254], [6.32, 6.445, 20.623], [1.064, 2.902, 22.695], [3.782, 2.91, 22.878], [2.046, 6.378, 16.701], [4.101, 1.013, 19.317], [2.388, 8.114, 20.755], [4.897, 8.162, 23.155], [4.899, 1.161, 23.157], [9.289, 1.819, 16.879], [1.023, 8.16, 24.654], [8.706, 4.655, 24.695], [8.483, 4.71, 17.303], [10.153, 8.159, 23.179], [0.54, 2.932, 18.692], [2.76, 9.957, 19.086], [5.268, 9.768, 18.901], [1.023, 1.16, 24.654], [8.709, 1.155, 24.695], [10.44, 1.193, 20.905], [9.037, 6.408, 22.885], [3.466, 4.66, 24.692], [8.01, 10.371, 19.338], [9.889, 4.981, 14.39], [4.176, 1.004, 17.082], [1.316, 9.01, 14.124], [2.5, 6.718, 14.778], [5.478, 2.781, 14.704], [1.26, 0.609, 16.5], [7.363, 5.814, 16.459], [9.025, 5.641, 12.22], [10.431, 0.509, 14.216], [4.404, 2.963, 18.74], [0.514, 9.745, 15.663], [8.161, 3.725, 14.898], [8.458, 2.751, 19.6], [3.104, 3.053, 15.12], [5.068, 8.233, 21.008], [7.776, 8.517, 14.777], [6.174, 9.418, 16.0], [7.861, 2.162, 15.786], [3.79, 9.878, 14.832], [5.826, 4.848, 16.699], [1.288, 2.996, 16.413], [9.39, 2.173, 12.387], [4.496, 9.768, 16.353], [9.15, 8.254, 19.208], [7.576, 8.106, 20.582], [2.523, 6.567, 18.772]]}, "structure_after_r2SCAN": {"cell_angstrom": [10.5, 10.5, 30.0], "elements": "Si Si Si O O Si O Si O O O O O Si O Si O Si O O O Si O O Si O O O O O Si Si Si O Si Si O Si O O O O Si O Si O O O O O Si Si O O O Si Si O O O Si O O Si O O O O O O O O Hf O O O Hf O O O O O O O O O O O Hf Hf O O O O Hf O Hf Hf Hf Hf Hf O O O O Hf O Hf O Hf Hf O O O O Hf O O Hf O Hf Hf Hf O O Hf Hf O Hf Hf O O O O Hf O O O O O O O O O Tm O O O O O Mo O O O Mo O O O O Tm O Mo O O Tm O Mo Tm O O", "tags": "10000010011110101010001000001111110011000001101000111111111011110110100012221221221222211111122111212121121212221121112221122111221221211122122111111111111111111111111111", "positions_angstrom": [[5.478, 6.188, 13.321], [4.351, 6.326, 8.886], [2.448, 8.462, 8.038], [2.838, 4.144, 6.198], [7.627, 9.33, 5.34], [5.653, 1.527, 7.787], [5.235, 0.665, 9.076], [7.677, 0.293, 6.034], [6.146, 0.677, 6.468], [7.602, 0.841, 14.511], [6.242, 6.77, 14.626], [3.928, 6.526, 10.435], [4.945, 7.553, 12.64], [7.079, 5.138, 6.14], [8.536, 8.409, 12.729], [1.261, 4.443, 6.447], [2.298, 3.483, 10.291], [0.442, 7.311, 6.388], [4.382, 9.189, 10.705], [1.574, 8.473, 6.654], [0.241, 3.421, 5.646], [9.214, 2.897, 5.963], [6.413, 5.479, 12.201], [8.537, 1.519, 5.304], [8.112, 7.9, 5.97], [5.745, 7.101, 8.728], [7.882, 7.853, 7.591], [10.353, 6.924, 7.839], [10.243, 3.652, 10.267], [0.318, 6.967, 13.078], [0.373, 7.189, 9.41], [9.522, 7.358, 12.097], [7.689, 5.26, 11.292], [1.06, 5.876, 10.073], [7.291, 6.694, 8.58], [4.309, 4.074, 6.876], [4.327, 5.077, 13.556], [4.214, 3.446, 13.709], [3.362, 9.729, 8.386], [4.557, 2.524, 7.188], [8.149, 4.062, 5.578], [8.451, 0.153, 7.452], [8.473, 1.536, 8.32], [9.874, 7.727, 10.561], [3.986, 10.395, 9.713], [7.405, 5.312, 7.732], [1.445, 8.383, 9.294], [3.285, 7.091, 7.952], [7.002, 2.208, 8.39], [9.685, 7.836, 5.536], [3.924, 7.821, 11.432], [9.068, 2.721, 10.835], [7.793, 6.291, 10.043], [0.388, 3.219, 14.246], [7.776, 3.713, 10.866], [1.716, 7.78, 13.475], [2.647, 2.265, 11.327], [8.94, 1.428, 9.862], [2.457, 7.976, 12.063], [4.376, 4.826, 8.31], [0.153, 1.942, 13.258], [8.62, 6.796, 15.034], [1.398, 1.822, 12.23], [1.061, 4.312, 9.663], [0.984, 4.418, 8.067], [3.062, 0.974, 10.457], [3.846, 2.766, 12.293], [9.368, 2.627, 7.56], [9.245, 9.586, 16.006], [7.318, 6.586, 5.405], [1.026, 5.926, 5.81], [5.529, 4.662, 5.95], [1.205, 10.208, 20.195], [3.704, 6.724, 22.532], [6.191, 1.478, 24.291], [3.704, 10.224, 22.533], [4.709, 3.333, 16.403], [6.233, 6.725, 22.334], [0.986, 6.72, 22.355], [0.644, 5.271, 15.979], [6.19, 4.976, 24.288], [3.392, 1.471, 24.352], [6.555, 2.394, 16.761], [8.631, 8.472, 24.354], [0.946, 4.971, 24.311], [6.191, 8.481, 24.284], [8.96, 3.218, 22.54], [5.172, 1.235, 20.62], [6.427, 10.121, 20.208], [3.758, 8.492, 19.003], [5.027, 6.825, 18.688], [4.997, 5.162, 20.664], [1.043, 8.451, 16.427], [6.233, 10.231, 22.33], [2.243, 6.722, 23.934], [-0.013, 10.226, 18.619], [1.082, 6.762, 20.182], [9.222, 4.806, 18.857], [10.078, 1.469, 22.834], [9.333, 1.513, 18.647], [7.484, 10.223, 23.919], [2.297, 4.893, 20.162], [0.987, 10.223, 22.354], [7.365, 7.558, 17.243], [10.306, 4.931, 20.645], [2.242, 3.22, 23.934], [10.322, 6.687, 18.607], [10.075, 4.969, 22.837], [3.678, 8.52, 16.819], [7.484, 6.722, 23.921], [2.242, 10.222, 23.935], [8.96, 10.22, 22.538], [10.326, 8.481, 20.627], [3.092, 4.767, 16.956], [6.235, 3.221, 22.332], [1.166, 3.206, 20.311], [2.429, 1.692, 20.229], [7.736, 5.82, 19.447], [7.483, 3.219, 23.92], [3.391, 8.472, 24.351], [4.822, 4.974, 22.815], [3.892, 5.148, 18.99], [6.289, 6.757, 20.28], [0.988, 3.216, 22.352], [3.706, 3.223, 22.536], [2.011, 6.588, 16.501], [4.025, 1.296, 19.036], [2.314, 8.408, 20.45], [4.821, 8.476, 22.813], [4.823, 1.474, 22.814], [9.208, 2.009, 16.544], [0.947, 8.473, 24.312], [8.63, 4.969, 24.352], [8.539, 4.976, 16.874], [10.076, 8.472, 22.836], [0.47, 3.207, 18.364], [2.686, 10.233, 18.784], [5.188, 10.05, 18.576], [0.947, 1.473, 24.311], [8.633, 1.468, 24.353], [10.346, 1.494, 20.573], [8.961, 6.721, 22.542], [3.39, 4.973, 24.349], [7.922, 10.687, 19.003], [9.807, 5.146, 14.308], [4.091, 1.281, 16.833], [1.232, 9.217, 14.0], [2.489, 6.947, 14.594], [5.534, 2.934, 14.486], [1.282, 0.821, 16.292], [7.311, 6.132, 16.253], [8.98, 5.757, 12.182], [10.316, 0.655, 14.131], [4.404, 3.23, 18.489], [0.46, 9.951, 15.562], [8.121, 3.783, 14.536], [8.391, 3.084, 19.241], [3.142, 3.176, 14.929], [5.011, 8.529, 20.681], [7.741, 8.876, 14.621], [6.055, 9.638, 15.781], [7.77, 2.281, 15.464], [3.716, 10.18, 14.575], [5.848, 5.07, 16.57], [1.343, 3.213, 16.225], [9.352, 2.261, 12.334], [4.39, 10.038, 16.11], [9.078, 8.562, 18.771], [7.52, 8.407, 20.194], [2.495, 6.817, 18.524]]}, "notes_on_the_results": {"known_limit": "Where our DFT code holds a lanthanide's 4f shell in the core, it uses pslibrary's PAW files with an added f projector. That projector was set by agreement with VASP, so a repeat in VASP isn't wholly independent. "}, "run_times": ["melt and quench of 2 cells with the learned potential PET-MAD, 64 runs (170 atoms): 2,460 to 6,256 s each on 4 vCPUs (AMD EPYC, Intel Xeon).", "r²SCAN relaxation in our DFT code, 127 runs (170 atoms): 142 to 1,276 s each on 16 vCPUs (AMD EPYC, Intel Xeon).", "HSE06 single point in our DFT code, 4 runs (170 atoms): 620 to 1,234 s each on 16 vCPUs (AMD EPYC, Intel Xeon)."]}